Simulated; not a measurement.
{"formula": "Sc3AuZn2", "space_group": "P-3m1", "property": "electric field gradients and quadrupole couplings", "method": {"name": "r²SCAN", "program": "dft", "known_error": "These runs use's own PAW data, which differ from the ground state's."}, "notes": ["The gradients are for atoms at rest. Vzz is the tensor's principal value of largest size. A coupling is the size of eQVzz/h, for the isotope's tabulated quadrupole moment Q (Stone, IAEA, INDC(NDS)-0833, 2021). A site's number counts its element's sites in the structure's order.", "Spin–orbit coupling is left out, which can move the gradients at and beside Au. In our tests it moved some heavy elements' by next to nothing, and Bi's in Bi₂Se₃ by over half."], "caution": "Some of these results are doubtful; see the notes after them.", "structure": {"cell": {"a": 4.735, "c": 5.799}, "sites": [["Sc", "1a", 0, 0, 0], ["Sc", "2d", "1/3", "2/3", 0.3354], ["Au", "1b", 0, 0, 0.5], ["Zn", "2d", "1/3", "2/3", 0.8478]], "relaxed_in": "r²SCAN", "starting_structure": "a calculated one from the Alexandria database"}, "values": {"sites": {"Sc1": {"Vzz_1e21_V_per_m2": -0.8, "asymmetry": 0.0, "isotope": "45Sc", "quadrupole_coupling_size_MHz": 4.28, "highest_NQR_line_MHz": 0.917}, "Sc2": {"Vzz_1e21_V_per_m2": 0.59, "asymmetry": 0.0, "isotope": "45Sc", "quadrupole_coupling_size_MHz": 3.15, "highest_NQR_line_MHz": 0.674}, "Au": {"Vzz_1e21_V_per_m2": 4.26, "asymmetry": 0.0, "Vzz_axis": "along c (towards a neighbouring Sc)", "isotope": "197Au", "quadrupole_coupling_size_MHz": 56.4, "highest_NQR_line_MHz": 28.2}, "Zn": {"Vzz_1e21_V_per_m2": 0.04, "asymmetry": 0.0, "isotope": "67Zn", "quadrupole_coupling_size_MHz": 0.121, "highest_NQR_line_MHz": 0.036}}}, "ground_state": {"method": "r²SCAN", "program": "dft", "energy_above_hull_meV_per_atom": 5, "magnetic_order": "none"}, "notes_on_the_results": {"notes": ["By Löwdin's projections in the DFT code, Au's d orbitals hold 9.56 electrons, and dxy + dx²−y² − (dxz + dyz)/2 − dz² is 0.00, with z along the axis of Vzz. These counts move charge from anions to cations, so they compare only between sites with like neighbours, and to about 0.03 electron. A positive imbalance makes Vzz more positive, but uneven p orbitals, which aren't counted, often outweigh it.", "The gradient at Au is less sure than the known error says. Those of linear gold(I) were 11 to 38% too small, and those of square-planar gold(III) up to 1.9 mm/s off, most of all where the measured one is near zero.", "At Sc1, Sc2 and Zn, a coarser mesh of k-points may change the gradient by up to a quarter, or by 0.04 × 10²¹ V/m² where it is small."]}, "run_times": {"this_property": ["r²SCAN single point with electric field gradients (6 atoms, 3,888 k-points): 84 s on 4 vCPUs (Intel Xeon).", "r²SCAN single point with electric field gradients on a coarser k-mesh as a check (6 atoms, 2,112 k-points): 28 s on 4 vCPUs (Intel Xeon).", "r²SCAN single point (6 atoms, 972 k-points): 17 s on 4 vCPUs (AMD EPYC).", "Together these used 8.6 vCPU-minutes."]}}